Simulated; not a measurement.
{"formula": "ZnCO3", "space_group": "R-3c", "property": "the elastic constants, and the bulk, shear and Young's moduli", "method": {"name": "small strains, starting from the crystal as relaxed in AM05", "program": "VASP 6.6.1", "run_in": "AM05", "as_run": ["VASP strained the relaxed crystal, in AM05."], "by_quantity": ["bulk modulus: AM05, Hill's mean"], "in_general": "The cell is strained slightly along each independent direction, its atoms are relaxed, and the elastic constants are read from the stresses, in the ground state's own method and magnetic order. The moduli are Hill's means for a dense polycrystal at 0 K. They say how a perfect crystal gives at first, and nothing of when it yields or breaks. Our DFT code, VASP or ABINIT gives the forces and stresses, and our own scripts fit the constants to them. Outside our DFT code they also relax the atoms, and they correct VASP's stress for its cutoff."}, "notes": ["VASP strained the relaxed crystal, in AM05."], "structure": {"cell": {"a": 4.663, "c": 15}, "sites": [["Zn", "6b", 0, 0, 0], ["C", "6a", 0, 0, 0.25], ["O", "18e", 0.2765, 0, 0.25]], "relaxed_in": "AM05", "starting_structure": "a measured one from the Crystallography Open Database"}, "values": {"bulk_modulus_in_GPa": 124, "shear_modulus_in_GPa": 52, "Young's_modulus_in_GPa": 138}, "notes_on_the_results": {"notes": ["Elastic constants in GPa (atoms relaxed under strains of about 1%, x along a and y in the plane of a and b): C₁₁ = 245, C₁₂ = 112, C₁₃ = 74.2, C₃₃ = 151, C₄₄ = 39.3, C₁₄ = 4.7.", "A polycrystal, by Hill's mean: bulk modulus 124 GPa, shear modulus 52.4 GPa, Young's modulus 138 GPa, Poisson's ratio 0.31."]}, "run_times": {"this_calculation": ["The learned potential PET-OMat, finite-difference Hessian to precondition DFT's relaxation, 4 runs (10 atoms): 12 to 13 s each on 4 vCPUs (AMD EPYC), summing to 49 s.", "VASP, AM05 relaxation in a fixed cell for the elastic constants, 4 runs (10 atoms, 200 k-points): from 49 s (2 steps) to 1.8 min (3 steps) on 16 vCPUs, summing to 5.0 min.", "Together these used 84 vCPU-minutes."]}}